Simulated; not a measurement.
{"subject": "Segregation of Ni to the coincidence interface of Ir(111) with Al-terminated α-Al2O3(0001)", "series": ["Guests at the coincidence interface of Ir(111) with Al-terminated α-Al2O3(0001), in which the guest changes", "Ni at the interfaces of Ir (fcc), in which the other material or the faces that meet changes"], "method": "Plane-wave PAW r²SCAN, at a cutoff of 570 eV, with no spin–orbit coupling, zero-point energy or entropy. The periodic cell has 152 sites and one guest for every 0.77 nm² of the interface, 9.4 Å from its images. Its size is fixed, and its second interface, whose atoms are held, is 13.1 Å away across the Ir. The learned potential PET-MAD proposed forms at the interface from 19 starts. r²SCAN relaxed 5 of those forms, mostly the likeliest to be lowest. The perfect crystal, in a cell of 108 sites, was searched likewise. The starts had the guest both on sites and in holes, and an atom that it replaces goes to the perfect crystal. A guest beside a vacancy wasn't tried, and a large one may lie lower there. Nor was it tried on the sites of the Al2O3 or inside that, where it may lie lower. Relaxations ran to 0.015 eV/Å, looser than the program's default, on 6 k-points with a Gaussian smearing of 0.25 eV. Each energy is a single point on 36 k-points, at a smearing of 0.15 eV, with a search for lower electronic states, extrapolated to no smearing. In those the program solves a few k-points and interpolates to the rest, which isn't its default, and the search's trials take a coarser mesh. The other cells' meshes are about as dense. The other methods are such single points on r²SCAN's lowest structures, scaled to their own volume of Ir: PBEsol (510 eV, lengths × 0.9959) and RPBE (510 eV, lengths × 1.011). Neighbours are an element's atoms up to 1.25 times as far as its nearest. A segregation energy is a form's energy less that of the guest's lowest form in the perfect crystal, so a negative one means that the interface binds it. Whether the guest would dissolve or precipitate isn't tested.", "known_errors": "In our tests on 6 cases at interfaces, twice the area moved the lowest segregation energy by 0.04 eV on average (8% of the mean size, and at most 0.11 eV), and the change in the work of separation by 0.07 eV on average (8% of the mean size, and at most 0.18 eV). Harder searches on other potentials found a form over 0.05 eV lower, in the bulk or at the interface, in none of 20 random cases, and on the faces in 4 of 20. None of those tests had a compound wire or SiO2. ", "lab_check": "Too few measurements could be compared to pass or fail our segregation energies at interfaces. Against the only one, a loosely measured enthalpy at Al's interface with Al₂O₃, r²SCAN bound the guest too weakly, by 57% of the measured size.", "clean_interface": {"method": "r²SCAN", "surface_cells_of_wire_and_partner": [3, 1], "angle_between_their_shortest_lattice_vectors_deg": 30.0, "wire_strain_percent": 0, "partner_principal_strains_percent": [-1.1, -1.1], "wire_thickness_A": 13.1, "partner_thickness_A": 9.6, "wire_atoms_in_a_full_layer": 12, "wire_atoms_added_at_the_interface": 0, "wires_outer_layers": [{"atoms": 12, "spacing_from_the_partners_first_layer_A": 2.04}], "pairs_across_the_interface": {"Ir-Al": {"shortest_A": 2.61, "within_3.14_A": {"pairs_per_nm2": 15.6, "mean_A": 2.61}}, "Ir-O": {"shortest_A": 2.55}}, "work_of_separation_J_m2": 1.23, "work_of_parting_one_layer_within_the_wire_J_m2": 4.98, "found_by": "learned potentials' searches over translations and the number of the wire's atoms, with the lowest forms relaxed in r²SCAN. The orientation and termination were chosen, and the interface was kept sharp.", "works_between_the_materials": "They're of this form in a slab with the oxide's far face bare, since a second interface raises them."}, "in_the_perfect_crystal": [{"form": "in place of Ir", "r²SCAN": {"site_without_the_guest": {"neighbours": "12 Ir at a mean 2.72 Å", "Voronoi_volume_A3": 14.2}, "guest_to_neighbours_A": {"Ir": [2.7, 2.7, 2.7, 2.7, 2.7, 2.7, 2.7, 2.7, 2.7, 2.7, 2.7, 2.7]}, "guest_Voronoi_volume_A3": 14.0, "largest_move_of_the_host_A": 0.02, "guest_Bader_charge_e": 0.38, "guest_Hirshfeld_moment_muB": 0.62}, "PBEsol": {"guest_Hirshfeld_moment_muB": 0.0}, "RPBE": {"guest_Hirshfeld_moment_muB": 0.0}}], "at_the_interface": [{"form": "in place of Ir, 3.2 Å from the plane (the tightest site)", "such_places_per_nm2": 5.21, "r²SCAN": {"site_without_the_guest": {"neighbours": "12 Ir at a mean 2.71 Å", "Voronoi_volume_A3": 14.0}, "guest_to_neighbours_A": {"Ir": [2.65, 2.65, 2.65, 2.67, 2.68, 2.68, 2.7, 2.7, 2.7, 2.71, 2.71, 2.71]}, "guest_Voronoi_volume_A3": 13.7, "largest_move_of_the_host_A": 0.06, "guest_Bader_charge_e": 0.46, "guest_Hirshfeld_moment_muB": 0.91, "segregation_energy_eV": -0.32}, "PBEsol": {"guest_Hirshfeld_moment_muB": 0.0}, "RPBE": {"guest_Hirshfeld_moment_muB": 0.0}}, {"form": "in place of Ir, 1.0 Å from the plane (the roomiest site)", "such_places_per_nm2": 15.62, "r²SCAN": {"site_without_the_guest": {"neighbours": "1 O at a mean 2.55 Å, 1 Al at a mean 2.61 Å and 9 Ir at a mean 2.72 Å", "Voronoi_volume_A3": 14.5}, "guest_to_neighbours_A": {"O": [2.51], "Al": [2.58], "Ir": [2.64, 2.64, 2.65, 2.65, 2.69, 2.69, 2.73, 2.81, 2.81]}, "guest_Voronoi_volume_A3": 14.3, "largest_move_of_the_host_A": 0.03, "guest_Bader_charge_e": 0.35, "guest_Hirshfeld_moment_muB": 0.86, "segregation_energy_eV": -0.28}}, {"form": "in place of Ir, 3.2 Å from the plane", "such_places_per_nm2": 5.21, "r²SCAN": {"site_without_the_guest": {"neighbours": "12 Ir at a mean 2.71 Å", "Voronoi_volume_A3": 14.0}, "guest_to_neighbours_A": {"Ir": [2.65, 2.65, 2.65, 2.67, 2.67, 2.67, 2.7, 2.7, 2.7, 2.71, 2.71, 2.71]}, "guest_Voronoi_volume_A3": 13.7, "largest_move_of_the_host_A": 0.07, "guest_Bader_charge_e": 0.46, "guest_Hirshfeld_moment_muB": 0.91, "segregation_energy_eV": -0.26}}, {"form": "in place of Ir, 3.2 Å from the plane", "such_places_per_nm2": 5.21, "r²SCAN": {"site_without_the_guest": {"neighbours": "12 Ir at a mean 2.72 Å", "Voronoi_volume_A3": 14.2}, "guest_to_neighbours_A": {"Ir": [2.7, 2.7, 2.7, 2.7, 2.7, 2.7, 2.7, 2.7, 2.71, 2.71, 2.71, 2.71]}, "guest_Voronoi_volume_A3": 14.0, "largest_move_of_the_host_A": 0.03, "guest_Bader_charge_e": 0.47, "guest_Hirshfeld_moment_muB": 0.95, "segregation_energy_eV": -0.16}}, {"form": "interstitial, 0.6 Å from the plane, towards the Al2O3", "such_places_per_nm2": 5.21, "r²SCAN": {"nearest_site_of_the_clean_cell_A": 1.78, "guest_to_neighbours_A": {"O": [1.93, 1.93, 1.93], "Ir": [2.4, 2.4, 2.4], "Al": [2.52, 2.74, 2.75, 2.75]}, "guest_Voronoi_volume_A3": 10.3, "largest_move_of_the_host_A": 0.38, "guest_Bader_charge_e": 0.75, "guest_Hirshfeld_moment_muB": 1.09, "segregation_energy_eV": 0.47}}], "lowest_form": {"segregation_energy_eV": {"r²SCAN": -0.32, "PBEsol": -0.25, "RPBE": -0.26}, "agreement": "The methods agree on the sign. In r²SCAN, PBEsol and RPBE the interface binds the guest. They span 0.07 eV, or 22% of the largest."}, "cohesion": {"method": "The cell is parted between its two materials by 13 Å of vacuum, with a dipole correction, and relaxed. The change in the work of separation is the guest's energy on the faces less that in its lowest form at the interface (Rice and Wang's measure), so a positive one strengthens it and a negative one embrittles it. This is ideal brittle parting, with no plasticity, and it matters only as far as the guest gathers there. r²SCAN relaxed 2 of the potential's forms on the faces. The two materials stay joined at the cell's second interface.", "lab_check": "This sort missed its lab check, of the sign of a guest's effect on adhesion. With the guest in the lowest form that counted on either face, r²SCAN (in some cases r²SCAN+rVV10) had the right sign in 12 of 13 cases where it lowers a measured adhesion, and in 6 of 11 where it raises one (3 of 11 before we found values on oxides' faces unsound, and stopped counting them). With the guest kept on the wire's face those were 9 of 13 and 9 of 11. Most of the measurements are loose, and a bare face can be far more reactive than a real one.", "with_the_guest_on_the_face_of_the_wire": {"form": "in place of Ir, 2.2 Å beneath the outermost plane of the face of Ir", "r²SCAN": {"site_without_the_guest": {"neighbours": "12 Ir at a mean 2.71 Å", "Voronoi_volume_A3": 14.0}, "guest_to_neighbours_A": {"Ir": [2.65, 2.65, 2.65, 2.68, 2.68, 2.68, 2.7, 2.7, 2.7, 2.7, 2.7, 2.7]}, "guest_Voronoi_volume_A3": 13.7, "largest_move_of_the_host_A": 0.05, "guest_Bader_charge_e": 0.46, "guest_Hirshfeld_moment_muB": 0.85, "change_in_work_function_eV": -0.03, "segregation_energy_eV": -0.26}, "PBEsol": {"guest_Hirshfeld_moment_muB": 0.0}, "RPBE": {"guest_Hirshfeld_moment_muB": 0.0}, "change_in_work_of_separation_eV_per_guest": {"r²SCAN": 0.06, "PBEsol": 0.07, "RPBE": 0.08}, "at_this_coverage": {"r²SCAN": {"J_m2": 0.01, "percent_of_the_clean_work": 1.0}}, "agreement": "The methods agree on the sign. In r²SCAN, PBEsol and RPBE it raises the work of this parting, which may not be the easiest. They span 0.02 eV, or 25% of the largest."}, "with_the_guest_on_the_face_of_the_other_material": "No value is given. In this cell a guest there can trade electrons with the wire, through the second interface, which it couldn't once they were parted. "}, "structure": {"about": "The lowest form at the interface, relaxed in r²SCAN, in Å, from the guest outwards. The interface is normal to z.", "cell": [[8.156, 4.709, 0.0], [-8.156, 4.709, 0.0], [0.0, 0.0, 22.631]], "atoms": "Ni 0.00 0.00 0.00; Ir 1.35 0.78 -2.14; Ir 0.00 -1.57 -2.14; Ir -1.36 0.78 -2.14; Ir 1.30 -0.79 2.20; Ir 0.03 1.53 2.20; Ir -1.34 -0.74 2.20; Ir -1.35 2.34 0.07; Ir -1.35 -2.34 0.07; Ir 2.70 0.00 0.07; Ir 1.35 -2.34 0.04; Ir 1.35 2.34 0.04; Ir -2.71 0.00 0.04; Ir 2.71 -1.56 -2.14; Ir 0.00 3.13 -2.14; Ir -2.71 -1.57 -2.14; Ir -2.76 1.53 2.24; Ir 0.05 -3.15 2.24; Ir 2.71 1.62 2.24; Ir -1.36 -0.78 -4.38; Ir 0.00 1.57 -4.38; Ir 1.36 -0.79 -4.38; Ir 4.08 0.79 -2.14; Ir -4.08 0.79 -2.14; Ir 1.30 3.89 2.25; Ir -4.02 -0.82 2.25; Ir 2.72 -3.07 2.25; Ir 4.08 -2.35 0.04; Ir 0.00 4.71 0.05; Ir -4.08 -2.35 0.05; Ir 4.14 -0.83 2.26; Al 2.69 -0.01 4.28; Al -1.34 2.33 4.28; O 0.05 1.49 4.83; Al -1.35 -2.33 4.28; O 1.26 -0.79 4.83; O -1.32 -0.70 4.83; Ir 2.71 1.57 -4.38; Ir -2.72 1.57 -4.38; Ir 0.00 -3.14 -4.38; Ir 5.44 0.00 0.05; Ir -5.44 0.00 0.08; O 2.75 1.65 4.79; O 0.05 -3.21 4.79; O -2.81 1.56 4.79; Al 0.00 0.00 5.99; Ir 5.37 1.54 2.26; Ir 1.36 3.92 -4.38; Ir 2.71 -3.14 -4.38; Ir 4.07 -0.78 -4.38; Ir -1.36 3.92 -4.38; Ir -4.08 -0.78 -4.38; Ir -2.71 -3.14 -4.38; Ir 5.43 -1.57 -2.14; Ir -5.44 -1.57 -2.14; O 2.75 -3.05 4.79; O 1.27 3.91 4.79; O -4.02 -0.86 4.79; Al 1.36 2.35 5.71; Al 1.35 -2.36 5.71; Al -2.72 0.00 5.71; O 4.12 -0.86 4.77; Ir 0.00 0.00 -6.56; Al -5.44 0.00 4.28; Ir 2.72 0.00 -6.57; Ir -1.36 2.35 -6.57; Ir -1.36 -2.36 -6.57; Ir 1.36 2.35 -6.61; Ir 1.36 -2.36 -6.61; Ir -2.72 0.00 -6.61; O 1.36 0.90 6.97; O 0.10 -1.62 6.97; O -1.46 0.73 6.97; Ir 6.80 0.78 -2.14; Ir -6.80 0.78 -2.14; Ir 6.80 -0.71 2.26; O 5.35 1.56 4.77; Al 0.00 4.71 5.96; Al 4.08 -2.35 5.96; Al 4.08 2.35 5.96; O 0.10 3.10 6.95; O 2.63 -1.63 6.95; O -2.73 -1.46 6.95; Al 5.44 0.00 5.68; O 2.63 3.08 6.94; O 1.35 -3.82 6.94; O -3.98 0.74 6.94; Ir 4.07 2.35 -6.56; Ir 0.00 -4.71 -6.56; Ir -4.08 2.35 -6.56; O 4.17 0.73 6.94; Al 2.72 0.00 7.80; Al -1.36 2.36 7.80; Al -1.36 -2.36 7.80; O 6.83 -0.71 4.77; Ir -5.44 0.00 -6.57; Ir 5.43 0.00 -6.61; Al 1.36 2.35 8.29; Al 1.36 -2.36 8.29; Al -2.72 0.00 8.29; Ir 1.36 0.72 -8.78; Ir -1.30 0.81 -8.78; Ir -0.06 -1.54 -8.78; O 5.43 -1.46 6.94; O -0.10 1.62 9.15; O 1.45 -0.73 9.15; O -1.36 -0.90 9.15; Ir -0.06 3.17 -8.78; Ir 2.77 -1.54 -8.78; Ir -2.72 -1.64 -8.78; Al -5.44 0.00 7.80; O 2.73 1.46 9.15; O -0.10 -3.10 9.15; O -2.63 1.63 9.15; O 6.70 0.72 6.94; Ir 4.02 0.82 -8.78; Ir -2.72 3.07 -8.78; Ir -1.30 -3.89 -8.78; Ir -4.13 0.82 -8.78; Al 5.44 0.00 8.28; O 3.98 -0.74 9.14; O -1.36 3.82 9.14; O -2.63 -3.08 9.14; O -4.18 -0.74 9.14; Al 0.00 0.00 10.13; Ir -5.38 -1.54 -8.78; O -5.43 1.46 9.14; Al 2.72 0.00 10.39; Al -1.36 2.35 10.39; Al -1.36 -2.36 10.39; Ir -6.80 0.72 -8.78; Al 1.36 2.35 -10.82; Al 1.36 -2.36 -10.82; Al -2.72 0.00 -10.82; Al 4.08 -2.35 10.13; Al 0.00 4.71 10.13; Al 4.08 2.35 10.13; O -6.71 -0.73 9.14; O 1.32 0.70 11.30; O -1.27 0.79 11.30; O -0.06 -1.50 11.30; Al -5.44 0.00 10.39; O 2.81 -1.56 11.30; O -0.06 3.21 11.30; O -2.76 -1.65 11.30; O 4.02 0.86 11.30; O -2.76 3.05 11.30; O -1.27 -3.91 11.30; O -4.13 0.86 11.30; Al 5.44 0.00 -10.82; O -5.35 -1.56 11.30; O -6.84 0.70 11.30"}, "run_times": ["relaxations with the learned potential PET-MAD, which propose the guest's sites, 3 runs (108 to 152 atoms): 99 to 274 s each on 16 vCPUs (AMD EPYC).", "r²SCAN relaxation, 3 runs (108 to 152 atoms): 135 to 712 s each on 8 vCPUs (AMD EPYC, AMD EPYC 9755).", "r²SCAN relaxation, 5 runs (108 to 152 atoms): 17 to 35 s each on one H100.", "r²SCAN single point, with a search for lower electronic states, in the DFT code, 2 runs (108 to 152 atoms): 302 to 825 s each on 16 vCPUs (AMD EPYC, Intel Xeon).", "r²SCAN single point, with a search for lower electronic states, in the DFT code, 7 runs (108 to 153 atoms): 31 to 62 s each on one H100.", "PBEsol stresses of the perfect crystal, for its lattice, in the DFT code (1 atoms): 5 s on 16 vCPUs (AMD EPYC).", "PBEsol single point, with a search for lower electronic states, in the DFT code, 2 runs (108 to 152 atoms): 239 to 595 s each on 16 vCPUs (AMD EPYC).", "PBEsol single point, with a search for lower electronic states, in the DFT code, 2 runs (108 to 152 atoms): 22 to 34 s each on one H200.", "RPBE stresses of the perfect crystal, for its lattice, in the DFT code (1 atoms): 5 s on 16 vCPUs (AMD EPYC).", "RPBE single point, with a search for lower electronic states, in the DFT code, 2 runs (108 to 152 atoms): 529 to 816 s each on 16 vCPUs (AMD EPYC, Intel Xeon).", "RPBE single point, with a search for lower electronic states, in the DFT code, 3 runs (108 to 152 atoms): 30 to 48 s each on one H100.", "r²SCAN relaxation, 6 runs (152 to 153 atoms): 444 to 748 s each on 16 vCPUs (AMD EPYC, Intel Xeon, Intel Xeon 6975P-C).", "PBEsol single point, with a search for lower electronic states, in the DFT code, 2 runs (152 atoms): 35 to 47 s each on one H100.", "r²SCAN single point, with a search for lower electronic states, in the DFT code (152 atoms): 72 s on one H200.", "RPBE single point, with a search for lower electronic states, in the DFT code (152 atoms): 35 s on one H200."]}